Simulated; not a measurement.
{"series": "Bi adatoms on faces of Mo", "what_changes": "the face", "about": "These values are gathered from the members' own records, and the series may have further members that aren't given here. A pair of members is compared in the methods that have both. The methods disagree on it if two put it in opposite orders, each by more than any stated margin, and it's otherwise too close to tell if one is within that margin. Signs are counted likewise. A percentage is null where the mean size is within the margin. Agreement between methods doesn't show that they're right.", "quantities": [{"quantity": "barrier for hopping, in the easiest direction, in eV", "methods_and_checks": ["Plane-wave PAW in the DFT code. Sites and paths were searched on a learned potential that was corrected to each member's first method, and were converged in every semilocal one, while any hybrid's values are single points. A barrier for hopping is the highest saddle on the lowest route that was found from the adatom's lowest site to a copy of it, less that site's energy. On flat faces, mostly of metals, r²SCAN+rVV10's barriers have a median error of 26% against 87 measurements, which misses our mark of 20%."], "members": [{"member": "Mo(100)", "note": "Its own record lists a doubt.", "PBEsol": 1.039, "r²SCAN+rVV10": 0.945, "RPBE": 0.821}, {"member": "Mo(110)", "r²SCAN+rVV10": 0.518, "PBEsol": 0.501, "RPBE": 0.455}, {"member": "Mo(211)", "note": "Its own record lists a doubt.", "r²SCAN+rVV10": 0.44, "PBEsol": 0.413, "RPBE": 0.365}], "agreement": {"margin": 0.02, "all methods": {"on_each_member's_sign": {"agree": 3, "disagree": 0}, "on_each_pair's_order": {"agree": 3, "disagree": 0}}, "r²SCAN+rVV10 against PBEsol": {"on_each_member's_sign": {"agree": 3, "disagree": 0}, "on_each_pair's_order": {"agree": 3, "disagree": 0}, "mean_difference": -0.0167, "mean_absolute_difference_as_percent_of_the_mean_size": 7.1, "mean_absolute_difference_in_changes_between_members_as_percent_of_their_mean_size": 19.3}, "RPBE against PBEsol": {"on_each_member's_sign": {"agree": 3, "disagree": 0}, "on_each_pair's_order": {"agree": 3, "disagree": 0}, "mean_difference": -0.104, "mean_absolute_difference_as_percent_of_the_mean_size": 16.0, "mean_absolute_difference_in_changes_between_members_as_percent_of_their_mean_size": 27.5}}}, {"quantity": "adsorption energy, in eV", "methods_and_checks": ["Plane-wave PAW in the DFT code. Sites and paths were searched on a learned potential that was corrected to each member's first method, and were converged in every semilocal one, while any hybrid's values are single points. An adsorption energy is from the clean slab and the free atom, and is negative where the atom binds. Against 26 measured adsorption energies of metal atoms, nearly all on metals, r²SCAN+rVV10's median error is 26% (0.53 eV; always guessing the measured median gives 15%), and it binds too strongly in 21. That misses our mark of 10%."], "members": [{"member": "Mo(100)", "note": "Its own record lists a doubt.", "PBEsol": -5.126, "r²SCAN+rVV10": -4.814, "RPBE": -4.088}, {"member": "Mo(110)", "r²SCAN+rVV10": -4.393, "PBEsol": -4.639, "RPBE": -3.745}, {"member": "Mo(211)", "note": "Its own record lists a doubt.", "r²SCAN+rVV10": -4.809, "PBEsol": -5.07, "RPBE": -4.055}], "agreement": {"margin": 0.02, "all methods": {"on_each_member's_sign": {"agree": 3, "disagree": 0}, "on_each_pair's_order": {"agree": 2, "disagree": 0, "too_close_to_tell": 1}}, "r²SCAN+rVV10 against PBEsol": {"on_each_member's_sign": {"agree": 3, "disagree": 0}, "on_each_pair's_order": {"agree": 2, "disagree": 0, "too_close_to_tell": 1}, "mean_difference": 0.273, "mean_absolute_difference_as_percent_of_the_mean_size": 5.5, "mean_absolute_difference_in_changes_between_members_as_percent_of_their_mean_size": 13.6}, "RPBE against PBEsol": {"on_each_member's_sign": {"agree": 3, "disagree": 0}, "on_each_pair's_order": {"agree": 3, "disagree": 0}, "mean_difference": 0.982, "mean_absolute_difference_as_percent_of_the_mean_size": 19.9, "mean_absolute_difference_in_changes_between_members_as_percent_of_their_mean_size": 29.6}}}]}